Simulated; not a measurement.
{"formula": "Zr2Zn2Al", "space_group": "P4/mbm", "property": "plasma frequency and Fermi velocity", "method": {"name": "r²SCAN", "program": "The DFT code and BoltzTraP2 26.3.1", "known_error": "In our tests on 28 metals, its plasma frequencies missed the measured ones by 13% in the median and were mostly too high, most of all in the magnets Fe and FeSn, at 1.7 and 2.6 times the measured."}, "notes": ["BoltzTraP2 interpolated the bands from 120 irreducible k-points. The sums over the Fermi surface are at 300 K, without spin–orbit coupling. The plasma frequency is Drude's, unscreened. All electrons are taken to have one mean free path λ, which isn't calculated. Correlations that make electrons heavier are left out."], "caution": "The crystal's structure or ground state is in some doubt; see the notes after the results.", "values": {"plasma_frequency_eV": 3.28, "rms_fermi_velocity_1e5_m_per_s": 3.63, "resistivity_times_mean_free_path_1e-16_ohm_m2": 17.6, "lowest_plasma_frequency_eV": 3.09, "highest_plasma_frequency_eV": 3.62, "resistivity_times_mean_free_path_along_best_axis_1e-16_ohm_m2": 13.0, "resistivity_times_mean_free_path_along_worst_axis_1e-16_ohm_m2": 21.3}, "structure": {"cell": {"a": 6.609, "c": 4.143}, "sites": [["Zr", "4g", 0.1696, 0.6696, 0], ["Zn", "4h", 0.3691, 0.8691, 0.5], ["Al", "2b", 0, 0, 0.5]], "relaxed_in": "r²SCAN", "starting_structure": "a calculated one from the Alexandria database"}, "ground_state": {"method": "r²SCAN", "program": "dft", "energy_above_hull_meV_per_atom": 41, "magnetic_order": "none"}, "notes_on_the_results": {"notes": ["The plasma frequency is 3.09 eV in the ab plane and 3.62 along c, with a root mean square of 3.28. On their own k-mesh, these sums have 0.57 states per eV and atom at the Fermi level.", "The resistivity times λ is 21.3 × 10⁻¹⁶ Ω m² in the ab plane and 13.0 along c, with a harmonic mean of 17.6.", "The remaining notes are on the crystal's structure and ground state.", "Another structure of this formula, one from Alexandria in space group Cmmm, lies 21 meV per atom below the crystal."]}, "run_times": {"this_property": ["r²SCAN single point with band energies (10 atoms, 250 k-points, bands at 54 k-points): 13 s on 4 vCPUs (Intel Xeon).", "r²SCAN single point with band energies, 2 runs (10 atoms, 250 k-points): 6 s (bands at 120 k-points) and 18 s (bands at 320 k-points) on 16 vCPUs (Intel Xeon).", "BoltzTraP2, band interpolation and Boltzmann transport, 2 runs (10 atoms, 7 bands): 4 s (54 irreducible k-points) and 4 s (120 irreducible k-points) on 4 vCPUs (AMD EPYC).", "Together these used 7.8 vCPU-minutes."]}}